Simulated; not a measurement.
{"formula": "Rb2CuCoCl6", "space_group": "C2/m", "property": "refractive index and optical absorption", "method": {"name": "r²SCAN+U by independent particles, moved to HSE06's gap, without excitons, local fields, phonons or spin–orbit coupling", "program": "dft", "known_error": "We have no test on magnets, and in our tests on 54 other crystals with direct gaps over 1.2 eV, it missed the refractive index measured below the gap by 3% on average."}, "notes": ["The onsets share the error of HSE06's gap. In our tests on 44 magnetic insulators of 3d metals, HSE06 missed the measured gap, mostly an edge of absorption, by 0.7 eV on average, and was usually too wide.", "Coordinates of k are in the reciprocal axes of the conventional cell.", "The remaining notes are on the crystal's structure and ground state.", "r²SCAN binds monovalent Cu in halides too weakly against divalent Cu and the metal, by 0.3 to 0.5 eV for each Cu atom in our tests against measurement. So it makes the real CuCl, CuBr and CuI unstable, and halides with less Cu too stable.", "r²SCAN+U can choose the wrong magnetic order, or give one to a crystal that really has none.", "With a U, an order of the d orbitals can distort a crystal far more than it really does."], "caution": "Some of these results are doubtful; see the notes after them.", "values": {"refractive_index_at_long_wavelengths": 1.96, "electronic_permittivity": 3.86, "refractive_index_at_589_nm": 2.23, "refractive_index_at_589_nm_by_polarisation": {"perpendicular to the bc plane": 1.96, "along b": 2.35, "along c": 2.35}, "birefringence_at_long_wavelengths": 0.197, "birefringence_at_589_nm": 0.393, "abbe_number": null, "onset_of_direct_absorption_at_1_per_μm_eV": 2.38, "onset_above_band_gap_eV": 0.17, "onset_of_direct_absorption_at_10_per_μm_eV": 2.47, "direct_absorption_at_589_nm_per_μm": 0, "efficiency_of_an_ideal_solar_cell_0.5_μm_thick_by_direct_absorption_percent": 13.6}, "structure": {"cell": {"a": 12.405, "b": 6.86, "c": 6.837, "beta": 123.25}, "sites": [["Rb", "4i", 0.25, 0, 0.7499], ["Cu", "2a", 0, 0, 0], ["Co", "2d", 0, 0.5, 0.5], ["Cl", "4i", 0.2767, 0, 0.2764], ["Cl", "8j", 0.0008, 0.2376, 0.7622]], "relaxed_in": "r²SCAN+U (U = 2.3 eV on Co)", "starting_structure": "a calculated one from the Alexandria database"}, "ground_state": {"method": "r²SCAN+U", "program": "dft", "energy_above_hull_meV_per_atom": 19, "magnetic_order": "ferrimagnetic", "kind_of_order_is_decided_in_this_method": false}, "notes_on_the_results": {"notes": ["Every transition is moved up by 1.45 eV, which makes the least direct gap 2.38 eV, as in HSE06. The band gap in HSE06 is 2.21 eV, and without phonons nothing is absorbed between the two.", "The transition across r²SCAN+U's least direct gap, at a point near k = (0, 0.39, 0), is weak: its Kane energy 2|p|²/m is 0.68 eV, as a mean over polarisations. The first transition at that point whose mean Kane energy is 1 eV or more lies 2.62 eV higher. But absorption is strong just above that gap, so the transition across the least direct gap doesn't describe the edge.", "Some polarisation reaches 1 per μm at 2.38 eV, and at 2.55 eV all of them do, a spread of 0.17 eV. The first polarisation lies along c and the last perpendicular to the bc plane, 90° apart.", "Up to 9 eV, the mean ε₂, smoothed by 0.1 eV, has peaks of 4.3 at 2.7 eV and 1.8 at 5.1 eV.", "The mean index rises by 0.4796 from 656 to 486 nm, for an Abbe number of 2.6, which doesn't count, since the crystal absorbs at or near those wavelengths.", "Sunlight (AM1.5G) offers 10.5 mA/cm² above the band gap of 2.21 eV, of which a film 500 nm thick on a mirror, with no reflection at its front, absorbs 7.8 by direct transitions. With only the radiative loss of a perfect absorber with that gap, a film's efficiency would be 13.6%. That is as uncertain as the absorption near the edge.", "The shift exceeds the gap that it corrects, so the strength of the absorption near the edge is uncertain. Where that absorption is strong, the index is uncertain too, even at long wavelengths. In a magnet one shift for all transitions is crude, and those within an ion's own shell, which colour many such crystals, are missing.", "The remaining notes are on the crystal's structure and ground state.", "The crystal's structure is within 0.1 Å of space group I4/mmm.", "The crystal's relaxation began in space group I4/mmm with 10 atoms in the primitive cell, and didn't keep that symmetry.", "The magnetic order is undecided, since the lowest states are too close to rank with confidence.", "The gap depends on the order: in r²SCAN+U and on the same k-points, another state, with opposed spins and no net moment, has a gap that is 0.29 eV wider.", "The crystal has moments on Cu, which has no U, and in our tests on such compounds the gap in r²SCAN+U was typically a third of HSE06's."]}, "run_times": {"this_property": ["HSE06 single point with band energies, 2 runs (10 atoms, 3×3×3 k-mesh, spin-polarised): 25 s (bands at 1 k-point) and 59 s (bands at 9 k-points) on 16 vCPUs (Intel Xeon).", "r²SCAN+U single point with independent-particle optics (10 atoms, 200 k-points, 100-point k-mesh for the optics, 99 bands, k·p interpolation between the k-points, spin-polarised): 58 s on 16 vCPUs (Intel Xeon).", "r²SCAN+U single point with independent-particle optics (10 atoms, 200 k-points, 1 k-point for the optics, 21 empty bands, spin-polarised): 42 s on 16 vCPUs (Intel Xeon).", "Together these used 49 vCPU-minutes."]}}